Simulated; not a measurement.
{"formula": "MnFeCoSi", "space_group": "F-43m", "property": "optical response and colour of a metal", "method": {"name": "r²SCAN", "program": "dft", "known_error": "In our tests on 21 metals, its reflectance near 633 nm missed the measured one by 4 percentage points in the median, but by 19 to 28 in copper, TiN and AuAl₂, and in an earlier test by 38 in VN."}, "notes": ["The spectrum is that of independent particles, without local fields or spin–orbit coupling. The free electrons' damping isn't calculated, but taken as 0.1 eV. The transitions between bands are smeared by 0.1 eV, and their lifetimes, which would smooth peaks and dips, are left out.", "A reflectance is a flat surface's at normal incidence, and the colour is that of its mirror reflection in daylight. They and ε are means over polarisations. The film is free-standing and has that mean ε, and the sunlight is AM1.5G. The sphere is far smaller than the wavelength, and a value for a range is a mean over photon energy. The dip is the lowest clear local minimum from 390 to 750 nm, and its place is only rough.", "These are the figures of the magnetic order that is given, and can change much with that order. The plasma energy and colour can be far off if the moments are false.", "The lowest plasmon is taken as the first energy at which ε₁ rises through zero with an ε₂ under 2, or under 5 if that zero is sharp. The strongest peak of energy loss can lie far higher. Over 8 eV ε₁ often grazes zero, so the plasmon can be many eV wide, and another zero could have counted. Its energy hasn't been tested against measurement.", "The remaining notes are on the crystal's structure and ground state.", "r²SCAN puts the magnetic metals Cr, Fe and Co too low in energy beside many of their compounds, so one that has been made can seem unstable, most of all where that element is among its competing phases.", "r²SCAN can give a metal moments that are too large, or that the real one lacks, and can choose the wrong order."], "structure": {"cell": {"a": 5.563}, "sites": [["Mn", "4a", 0, 0, 0], ["Fe", "4c", 0.25, 0.25, 0.25], ["Co", "4d", 0.75, 0.75, 0.75], ["Si", "4b", 0.5, 0.5, 0.5]], "relaxed_in": "r²SCAN", "starting_structure": "a calculated one from the Materials Cloud three-dimensional crystals database, as copied in the data set Massive Atomic Diversity"}, "values": {"unscreened_plasma_energy_of_free_electrons_eV": 1.54, "lowest_plasmon_eV": 21.64, "interband_onset_eV": null, "reflectance_percent": {"450 nm": 54, "550 nm": 44, "633 nm": 45, "650 nm": 45}, "permittivity_at_633_nm": {"ε1": 13, "ε2": 16}, "dip_in_reflectance": {"wavelength_nm": 540, "reflectance_percent": 44}, "interband_ε2": {"0.5 eV": 42, "0.75 eV": 51, "1 eV": 22, "1.25 eV": 21, "1.5 eV": 21, "2 eV": 16, "3 eV": 33, "5 eV": 8.6}, "colour_CIELAB": {"L*": 73, "a*": 4, "b*": -8, "C*": 9}, "sunlight_absorbed_by_an_opaque_piece_percent": 49, "daylight_through_a_10_nm_film_percent": 25, "absorption_of_a_small_sphere_in_water_um2_per_um3": {"400 to 700 nm": 6.9, "700 to 1350 nm": 4.2}, "mean_interband_ε2_from_800_to_2500_nm": 30}, "ground_state": {"method": "r²SCAN", "program": "dft", "energy_above_hull_meV_per_atom": 71, "magnetic_order": "ferromagnetic"}, "notes_on_the_results": {"notes": ["The mean ε₁ first rises through zero at 0.16 eV, but with an ε₂ of 70 that is too damped to count as a plasmon. The lowest zero that is sharp, or has little loss, is the plasmon at 21.64 eV.", "Up to 8 eV, the mean ε₂ of the transitions between bands has local peaks of 50 at 0.7 eV and 33 at 3.2 eV. It is already over 1 at 0.3 eV, the lowest energy that is looked at, so no onset is given. A clear window, in which it stays under 1 just above the plasmon, is looked for only where the plasmon lies under 5 eV.", "Between 0.5 and 5 eV, a small sphere of it in water absorbs with its most prominent peak at 2.18 eV, where its cross-section for each volume is 7.2 μm² per μm³ and ε is 13 + 16i. By 5 eV that cross-section has risen further, to 56. The sphere's plasmon needs ε₁ near −3.5 and a small ε₂."]}, "run_times": {"this_property": ["r²SCAN single point with independent-particle optics (4 atoms, 18×18×18 k-mesh, 31 empty bands, spin-polarised): 5.6 min on 4 vCPUs (AMD EPYC)."]}}